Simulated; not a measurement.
{"title": "Selective deposition: a molecule's loss from a full layer of BuSH [butanethiol] on a disordered RuO₂ layer on Ru(0001), with 3.8 OH per nm² (a model of ruthenium's native oxide), by H₂O [water]", "notation": "A star marks what is bound to the surface. Where an atom or a bond is called the face's, it may be the layer's.", "scope": "Only a few sorts of loss were searched, and “the by-product” is whatever leaves the layer. The co-reactant has to react within the layer. Any that splits elsewhere on the metal and diffuses in is left out. No other isomer of what leaves was searched.", "series": [{"series": "Selective deposition: a molecule's loss from a layer of BuSH [butanethiol] on each surface, by H₂O [water]", "what_changes": "the surface"}, {"series": "Selective deposition: a molecule's loss from a layer of each inhibitor on a disordered RuO₂ layer on Ru(0001), with 3.8 OH per nm² (a model of ruthenium's native oxide), by H₂O [water]", "what_changes": "the inhibitor"}, {"series": "Selective deposition: a molecule's loss from a layer of BuSH [butanethiol] on a disordered RuO₂ layer on Ru(0001), with 3.8 OH per nm² (a model of ruthenium's native oxide), by each co-reactant", "what_changes": "the co-reactant"}], "method": {"slab": "The slab has 3 atomic layers of the metal, of which the lowest is held at the bulk's places, under 16 formula units of RuO₂ that a learned potential cooled from 1400 K. r²SCAN+rVV10 chose the places of three split water molecules, and then relaxed shaken forms and the potential's annealed ones, until 60 further shakes gained under 0.02 eV. It carries a layer of C₄H₉S from BuSH, held by S–Ru bonds, in place of some of the face's OH (BuSH + OH* → C₄H₉S* + H₂O), with 6 in the cell, or 3.8 per nm². Learned potentials proposed that packing, and it's full by our own criterion. For each sort of loss up to three molecules were tried, from the half that the potential finds better held (or the nearest pairs, for a disulfide), and the easiest is given. A weaker one may go sooner, and the last ones later. For this record DFT relaxed all but the 25 held atoms of the slab's 204 (Ru₉₁C₂₄H₅₄S₆O₂₉), in a periodic cell of 13.49 by 13.49 Å at 120° (1.57 nm²) that is 30 Å high.", "dft": "Plane-wave PAW DFT, with a cutoff of 540 eV (around which the plane waves fade out), the single k-point (0.25, 0.25), Gaussian smearing of 0.2 eV and a dipole correction. Each gas is one molecule in a box, at the same cutoff. Structures were converged on r²SCAN+rVV10's own forces, to 0.03 eV/Å unless a doubt says otherwise, by our optimiser, in which a learned potential only chooses the next point. Each energy is then a single point with a search for lower electronic states, magnetic ones included. The values in optB88-vdW, rev-vdW-DF2 and RPBE are such single points on r²SCAN+rVV10's structures, and not those methods' own minima or saddles. RPBE has no dispersion term, so can put a state that dispersion binds, as it does a large adsorbed molecule, far too high.", "search_for_poses": "The bound state is the lowest unreacted one that the searches for reactions met, so only places near the reacting sites were tried.", "search_for_reactions": "The sorts of reaction were chosen by rule, from the molecule's groups and the face's sites. Each was searched with the potential PET-MAD (PET-MAD-S 1.6, learned from r²SCAN without spin), with D3(BJ) added, from many docked starts at a few sites of each kind, by climbing from half-made bonds and by driving them. DFT followed the likeliest paths of the likeliest sorts, going by their tops and by how firmly their products are held. A product is its own path's, and a lower one may lie at another site. A saddle has a negative curvature in DFT, and was followed down on both sides. No barrier was searched for between the gas, the bound state and a path's own start. A lower path, or another reaction altogether, may exist.", "warnings": "The optimiser's points go through the program's interface for dynamics, which can warn of a trajectory's energy whenever the search jumps to an unrelated structure. A real change of electronic state at a given structure shows against its single point, and is then listed as a doubt.", "states": "All of these are r²SCAN+rVV10's, unless a key names another method. An atom's number is its place in the cell, and a bonded neighbour is any atom within about 1.3 times the sum of the covalent radii, which at a saddle can be a mere contact. Energies count from the surface before the step, with any arriving gas far away. An imaginary wavenumber is from DFT's curvature along a direction that the optimiser's model gave, so its size is a lower limit. Atoms' moments are Hirshfeld's. Where a molecule has no bound empty level, its LUMO is a state of its box. A d band's centre is taken from 10 eV below the Fermi level to 5 eV above. The dipole is the whole cell's, and is positive where its positive end is on top. Lists of vibrations hold the other atoms still, and so can give a smaller imaginary one. Positions are those of the molecule and the atoms that hold it, with the vacuum along +z."}, "known_errors": ["This method's transition states missed our check against measurements: r²SCAN+rVV10 put 18 of 19, mostly of small molecules on silicon and metals, lower against the gas than experiments do, and was off by 0.38 eV on average (76% of their mean size, or 3.7 decades in a rate at 250 °C), and rev-vdW-DF2 by 0.30 eV (59%). A second check judged r²SCAN+rVV10's mean errors by pass marks that we fixed beforehand. Its measurements are mostly of small molecules, and its desorptions mostly of weakly bound ones, near 200 K. The 55 free-energy barriers to desorption from metals were 22% off, mostly too high, which passes, but is no better than guessing one value for all (rev-vdW-DF2 was 30% off, mostly too low, and misses). Without Au and Ag r²SCAN+rVV10's error is 32%, which would miss. The 31 on bare oxides and graphite were 18% off, which passes (rev-vdW-DF2 was 29% off, and misses). The 20 prefactors of desorption were 1.5 decades off, mostly too high, which only just passes, but is no better than guessing one value for all. The 16 free-energy barriers to a first reaction on metals were 26% off, mostly too low, which misses (rev-vdW-DF2 was 26% off, mostly too low, and misses). The 14 free-energy barriers to a layer's decomposition on metals were 51% off, mostly too high, which misses, and is no better than guessing one value for all (rev-vdW-DF2 was 50% off, and misses). The worst was four times too high, in a perfect layer that left its fragments no free site, and 3 more layers gave no value. The 10 chances that a precursor reacts at a collision were 4.2 decades off, too high in 8, which misses, and is no better than guessing one value for all (rev-vdW-DF2 was 4.0 decades off, too high in 8, and misses). About half of those references are our estimates from the dose that saturates a face, whereas the calculation is for its best site. The 12 chances that H₂ or CH₄ reacts at a collision with a metal were 1.6 decades off, too high in 12, which passes (rev-vdW-DF2 was 1.0 decades off, too high in 10, and passes). The 43 full layers' densities were 27% off, which misses. On metals the outcome was right for 42 of 43 molecules that react on heating, and 18 of 27 that leave whole, which misses. Another 5 of its slowest cases hadn't ended. No rate was checked for a precursor of Mo, Ru or Hf, on a native oxide, or for any precursor on a layer.", "Outside the rates, energies are electronic ones, extrapolated to no smearing, with no zero-point, thermal or entropy terms and no spin–orbit coupling. They hold for this slab and coverage, and the slab's size wasn't varied for this case.", "The layer is one small, perfect patch, and its neighbours' rearranging adds noise to every energy. A molecule beside a gap, a step or an earlier loss may go much sooner. One that has made further bonds to the face or to its neighbours, which this layer leaves out, may go much later.", "These are calculated steps on ideal slabs, and no forecast of whether or where a film grows, even where the methods agree. A rule that we built on such steps called 22 of 50 published cases of selective deposition rightly (44%), where always saying “no selectivity” gets 25."], "doubts": ["Some of these results are doubtful; see the notes after them."], "binding": {"value": {"quantity": "adsorption energy, which is negative where it binds. With its sign turned it's the barrier to desorption, if none lies in the way of adsorption", "eV": {"r²SCAN+rVV10": -0.96, "optB88-vdW": -0.77, "rev-vdW-DF2": -0.74, "RPBE": 0.09}, "agreement": "The slab's 3 methods with dispersion agree on the sign, and span 0.22 eV, or 23% of r²SCAN+rVV10's value. RPBE, without dispersion, has the opposite sign to r²SCAN+rVV10."}, "held_by": "1 bond between its O and the face's Ru and 2 hydrogen bonds between its H and the face's O", "shortest_distances_Å": {"its O to the face's Ru": 2.12, "its H to the face's O": 1.56}, "its_most_stretched_bond": "O–H, by 6%", "states": {"the surface alone": {"bonded_neighbours_Å": {"Ru98": "O112 1.90, O114 1.93, O86 1.99, O85 2.08, S195 2.34", "O106": "Ru101 1.97, Ru89 1.97, Ru119 2.11"}, "bader_charges_e": {"Ru98": 1.42, "O106": -0.97}, "moments_muB": {"cell": -3.09, "Ru98": 0.02, "O106": -0.05}, "work_function_eV": 4.11, "d_band_centres_from_the_fermi_level_eV": {"Ru98": -1.62}, "cell's_moment_by_method_muB": {"r²SCAN+rVV10": 3.1, "rev-vdW-DF2": 0.5, "optB88-vdW": 0.6, "RPBE": 0.9}, "dipole_e_Å": 1.01}, "the free molecule": {"bonded_neighbours_Å": {"O205": "H206 0.96, H207 0.96", "H207": "O205 0.96"}, "bader_charges_e": {"O205": -1.13, "H207": 0.57}, "homo_lumo_gap_eV": {"r²SCAN+rVV10": 7.22}}, "the bound molecule": {"bonded_neighbours_Å": {"Ru98": "O112 1.93, O114 1.96, O86 2.04, O85 2.11, O205 2.12, S195 2.33", "O106": "Ru89 2.03, Ru101 2.04, Ru119 2.19", "O205": "H206 0.98, H207 1.01, Ru98 2.12", "H207": "O205 1.01"}, "bader_charges_e": {"Ru98": 1.46, "O106": -1.04, "O205": -1.18, "H207": 0.63, "sum over the atoms from the gas": 0.07}, "moments_muB": {"cell": 2.66, "Ru98": -0.09, "O106": 0.03, "O205": 0.0, "H207": 0.0}, "work_function_eV": 4.08, "dipole_e_Å": 1.04}}, "vibrations": {"method": "r²SCAN+rVV10, harmonic, with imaginary wavenumbers written as negative", "moving_atoms": "H2O3", "zero_point_energy_less_the_reactants_eV": 0.12, "wavenumbers_per_cm": [3379, 2769, 1646, 1153, 941, 642, 553, 508, 452, 398, 343, 335, 319, 278, 218]}, "positions_Å": "O85 4.11 5.29 12.37; O86 6.74 5.10 12.05; Ru89 9.41 2.49 14.04; Ru98 5.71 6.15 13.46; Ru101 8.16 5.83 13.14; O106 8.01 3.95 13.92; O112 5.58 7.50 12.10; O114 7.25 6.87 14.43; Ru119 7.07 2.25 12.91; S195 4.28 7.41 14.80; O205 5.88 4.75 15.04; H206 5.35 3.97 14.76; H207 6.80 4.40 14.81"}, "notes_on_the_binding": ["optB88-vdW's values are less sure, since the program warned of the surface alone and the bound molecule (unconfirmed state).", "In optB88-vdW the atoms' moments differ much from r²SCAN+rVV10's in the surface alone and the bound molecule.", "rev-vdW-DF2's values are less sure, since the program warned of the surface alone and the bound molecule (unconfirmed state).", "In rev-vdW-DF2 the atoms' moments differ much from r²SCAN+rVV10's in the surface alone and the bound molecule.", "RPBE's values are less sure, since the program warned of the surface alone and the bound molecule (unconfirmed state).", "In RPBE the atoms' moments differ much from r²SCAN+rVV10's in the surface alone and the bound molecule."], "reactions": [{"sort": "the group's replacement by the co-reactant", "equation": "C₄H₉S* + H₂O → BuSH + OH*", "reacting_bonds": {"where_the_path's_search_began": "at a Ru atom bonded to four O and one S, for the first molecule that was tried", "bonds_to_form": ["H206–S125"], "bonds_to_break": ["O205–H206"], "pairs_that_the_search_drew_together": ["O205–Ru87"], "bonds_free_to_break_or_stay": ["S125–Ru81", "S125–Ru87"]}, "outcome": "One saddle was found on the path.", "doubts": ["Some of these results are doubtful; see the notes after them."], "values": [{"quantity": "barrier, from the bound molecule to the highest saddle", "eV": {"r²SCAN+rVV10": 1.97, "optB88-vdW": 1.85, "rev-vdW-DF2": 1.92, "RPBE": 1.88}, "agreement": "The slab's 3 methods with dispersion span 0.12 eV, or 6% of r²SCAN+rVV10's value."}, {"quantity": "energy of the highest saddle, from the reactants apart", "eV": {"r²SCAN+rVV10": 1.01, "optB88-vdW": 1.08, "rev-vdW-DF2": 1.18, "RPBE": 1.98}, "agreement": "The slab's 3 methods with dispersion agree on the sign, and span 0.17 eV, or 17% of r²SCAN+rVV10's value. RPBE, without dispersion, has the same sign as r²SCAN+rVV10."}, {"quantity": "reaction energy with all the products on the surface, from the reactants apart", "eV": {"r²SCAN+rVV10": 0.67, "optB88-vdW": 0.92, "rev-vdW-DF2": 1.07, "RPBE": 1.68}, "agreement": "The slab's 3 methods with dispersion agree on the sign, and span 0.40 eV, or 60% of r²SCAN+rVV10's value. RPBE, without dispersion, has the same sign as r²SCAN+rVV10."}, {"quantity": "reaction energy with the by-product in the gas, from the reactants apart", "eV": {"r²SCAN+rVV10": 1.62, "optB88-vdW": 1.68, "rev-vdW-DF2": 1.56, "RPBE": 0.47}, "agreement": "The slab's 3 methods with dispersion agree on the sign, and span 0.12 eV, or 7% of r²SCAN+rVV10's value. RPBE, without dispersion, has the same sign as r²SCAN+rVV10."}, {"quantity": "desorption energy of the by-product, which includes the surface's relaxation afterwards, with no barrier searched for", "eV": {"r²SCAN+rVV10": 0.95, "optB88-vdW": 0.77, "rev-vdW-DF2": 0.49, "RPBE": -1.21}, "agreement": "The slab's 3 methods with dispersion agree on the sign, and span 0.46 eV, or 48% of r²SCAN+rVV10's value. RPBE, without dispersion, has the opposite sign to r²SCAN+rVV10."}], "notes": ["optB88-vdW's values are less sure, since the program warned of the surface before the step, the saddle, the path's end, the adsorbed complex and the surface after the step (unconfirmed state).", "In optB88-vdW the atoms' moments differ much from r²SCAN+rVV10's in the surface before the step, the saddle, the path's end, the adsorbed complex and the surface after the step.", "rev-vdW-DF2's values are less sure, since the program warned of the surface before the step, the saddle, the path's end, the adsorbed complex and the surface after the step (unconfirmed state).", "In rev-vdW-DF2 the atoms' moments differ much from r²SCAN+rVV10's in the surface before the step, the saddle, the path's end, the adsorbed complex and the surface after the step.", "RPBE's values are less sure, since the program warned of the surface before the step, the saddle, the path's end, the adsorbed complex and the surface after the step (unconfirmed state).", "In RPBE the atoms' moments differ much from r²SCAN+rVV10's in the surface before the step, the saddle, the path's end, the adsorbed complex and the surface after the step."], "states": [{"state": "the path's start", "is": "a minimum", "energy_eV": -0.53, "lengths_Å": {"H206–S125": 2.81, "O205–H206": 0.97, "O205–Ru87": 2.16, "S125–Ru81": 2.35, "S125–Ru87": 2.35}}, {"state": "the saddle", "is": "a saddle", "energy_eV": 1.01, "lengths_Å": {"H206–S125": 1.42, "O205–H206": 1.6, "O205–Ru87": 2.01, "S125–Ru81": 2.41, "S125–Ru87": 2.45}, "angles_deg": {"O205–H206–S125": 122, "Ru81–S125–H206": 140, "Ru87–S125–H206": 75}, "imaginary_wavenumber_per_cm": 575, "bonded_neighbours_Å": {"Ru81": "O120 1.86, O97 2.05, O91 2.06, O90 2.33, S125 2.41, Ru60 2.66", "Ru87": "O96 1.95, O118 1.96, O205 2.01, O90 2.03, O117 2.08, S125 2.45, Ru55 2.99, Ru56 3.12", "S125": "H206 1.42, C124 1.82, Ru81 2.41, Ru87 2.45", "O205": "H207 0.98, Ru87 2.01", "H206": "S125 1.42"}, "bader_charges_e": {"Ru81": 1.15, "Ru87": 1.52, "S125": -0.16, "O205": -1.09, "H206": 0.27}, "moments_muB": {"cell": -3.25, "Ru81": 0.38, "Ru87": 0.27, "S125": 0.02, "O205": 0.03, "H206": 0.0}, "work_function_eV": 3.99, "dipole_e_Å": 1.12}, {"state": "the path's end", "is": "a minimum", "energy_eV": 0.67, "lengths_Å": {"H206–S125": 1.35, "O205–H206": 2.65, "O205–Ru87": 1.9, "S125–Ru81": 2.31, "S125–Ru87": 2.29}, "bonded_neighbours_Å": {"Ru81": "O120 1.84, O91 2.04, O97 2.05, S125 2.31, Ru60 2.72", "Ru87": "O205 1.90, O118 1.96, O96 1.98, O117 2.10, O90 2.18, S125 2.29", "S125": "H206 1.35, C124 1.82, Ru87 2.29, Ru81 2.31", "O205": "H207 0.98, Ru87 1.90", "H206": "S125 1.35"}, "bader_charges_e": {"Ru81": 1.19, "Ru87": 1.55, "S125": 0.06, "O205": -1.03, "H206": 0.06}, "moments_muB": {"cell": -4.81, "Ru81": 0.48, "Ru87": -0.77, "S125": 0.01, "O205": -0.18, "H206": 0.0}, "work_function_eV": 3.89, "dipole_e_Å": 1.21, "other_bonds_since_the_reactants": "Ru55–Ru87 and Ru56–Ru87 parted"}, {"state": "the surface after the step", "is": "a minimum", "lengths_Å": {"O205–Ru87": 2.11}, "bonded_neighbours_Å": {"Ru81": "O120 1.83, O91 2.04, O97 2.06, O205 2.14, O90 2.23, Ru60 2.69", "Ru87": "O96 1.92, O118 1.94, O117 2.02, O90 2.09, O205 2.11, Ru55 2.66, Ru56 2.69, Ru51 2.84", "O205": "H207 0.97, Ru87 2.11, Ru81 2.14"}, "bader_charges_e": {"Ru81": 1.34, "Ru87": 1.36, "O205": -1.04}, "moments_muB": {"cell": -3.18, "Ru81": 0.47, "Ru87": -0.51, "O205": 0.01}, "work_function_eV": 4.22, "cell's_moment_by_method_muB": {"r²SCAN+rVV10": 3.2, "rev-vdW-DF2": 0.6, "optB88-vdW": 0.7, "RPBE": 0.9}, "dipole_e_Å": 0.92, "other_bonds_since_the_reactants": "Ru81–O205 formed"}, {"state": "the leaving gas", "is": "a molecule of C₄H₁₀S", "lengths_Å": {"H206–S125": 1.34}, "bonded_neighbours_Å": {"S125": "H206 1.34, C124 1.82", "H206": "S125 1.34"}, "bader_charges_e": {"S125": 0.0, "H206": -0.06}, "homo_lumo_gap_eV": {"r²SCAN+rVV10": 5.39}}], "vibrations_at_its_top": {"method": "r²SCAN+rVV10, harmonic, with imaginary wavenumbers written as negative", "moving_atoms": "C4H11O2S", "zero_point_energy_less_the_reactants_eV": -0.03, "wavenumbers_per_cm": [3510, 3093, 3086, 3084, 3066, 3044, 3034, 3021, 3013, 3005, 1931, 1498, 1492, 1473, 1469, 1447, 1400, 1371, 1364, 1318, 1292, 1245, 1202, 1126, 1096, 1077, 985, 975, 951, 884, 870, 774, 734, 702, 575, 563, 496, 437, 398, 324, 318, 281, 244, 239, 198, 187, 166, 148, 116, 100, 64, 42, 21, -559]}, "positions_Å": {"the saddle": "Ru60 -1.29 10.14 10.12; Ru81 -0.84 10.41 12.72; Ru87 -3.99 11.54 12.79; O90 -3.01 9.97 11.97; O91 -0.19 12.25 12.07; O97 -1.48 8.57 13.39; O120 0.75 10.39 13.69; C121 -4.12 9.67 18.61; C122 -4.59 9.17 17.25; C123 -4.22 10.09 16.09; C124 -2.72 10.11 15.83; S125 -2.25 11.25 14.49; H126 -4.52 10.66 18.82; H127 -4.44 9.00 19.41; H128 -3.03 9.73 18.67; H129 -5.68 9.07 17.26; H130 -4.20 8.17 17.06; H131 -4.73 9.75 15.18; H132 -4.58 11.10 16.27; H133 -2.33 9.13 15.51; H134 -2.14 10.44 16.70; O205 -4.42 12.75 14.34; H206 -2.93 12.44 14.85; H207 -5.11 13.40 14.12", "the surface after the step": "Ru60 -1.31 10.12 10.16; Ru81 -0.85 10.44 12.79; Ru87 -3.86 11.51 12.34; O90 -2.76 9.82 11.82; O91 -0.23 12.26 12.09; O97 -1.46 8.63 13.56; O120 0.66 10.41 13.81; O205 -2.48 11.24 13.92; H207 -2.77 10.51 14.48"}, "notes_on_the_results": {"doubts": ["The path's start lies 0.43 eV above the adsorbed complex. No path up to it was converged, so a higher saddle may lie there.", "The single point of the path's start has a force of 0.16 eV/Å, where the run that made its structure had 0.01.", "The single point of the saddle has a force of 0.15 eV/Å, where the run that made its structure had 0.02.", "The program warned of the electronic state or energy of the adsorbed complex (changed order)."]}}], "rates": {"about": "Rates are by transition-state theory, from each named method's energies on r²SCAN+rVV10's structures, with a value for each temperature. The spread is the range of the methods' logarithms. rev-vdW-DF2 and optB88-vdW are close kin, so their agreement shows little. Gases are ideal, with their translation, rigid rotation, symmetry number and spin. Calculated vibrations are r²SCAN+rVV10's harmonic ones, of the whole molecule and of the surface's light atoms that it engages. A small imaginary one counts as real, and any under 50 cm⁻¹ is raised to that. Every site is taken to cover 0.2 nm², to match the calculated one, to ignore its neighbours and to trap each molecule that strikes it while it's empty. Desorption follows from that by detailed balance. “At once” marks a constant over kT/h, about 10¹³ s⁻¹, where this theory fails and no spread is given. A reaction's rate is how fast an unreacted site is converted for good, if that were its only reaction. A layer's group that leaves as a molecule counts as lost only once it's in the gas. The rate includes the wait for a molecule, so it can't exceed the collisions, and methods that all reach that limit may still differ on the barrier. Tunnelling, other conformers and a weakly bound molecule's free gliding are left out, so the spread isn't the whole error. These are single steps on an ideal face, and not rates of growth.", "celsius": [150, 250, 350, 450], "gas_pressure_Pa": 10, "log10_collisions_with_a_site_per_second": [4.8, 4.7, 4.7, 4.7], "the_whole_molecule": {"vibrations": "calculated", "entropy_of_adsorption_J_per_mol_K_at_250_C_and_1_bar": -168, "desorption": {"log10_prefactor_per_second_at_250_C": 17.3, "arrhenius_activation_energy_eV_at_250_C": {"r²SCAN+rVV10": 0.87, "rev-vdW-DF2": 0.66, "optB88-vdW": 0.68}, "log10_rate_constant_per_second": {"r²SCAN+rVV10": [6.9, 8.9, 10.2, 11.2], "rev-vdW-DF2": [9.5, 11.0, 12.0, 12.7], "optB88-vdW": [9.1, 10.7, 11.8, 12.5], "spread": [2.6, 2.1, 1.8, 1.5]}}, "log10_share_of_sites_taken_if_it_did_not_react": {"r²SCAN+rVV10": [-2.1, -4.2, -5.5, -6.5], "rev-vdW-DF2": [-4.7, -6.2, -7.3, -8.0], "optB88-vdW": [-4.4, -6.0, -7.1, -7.8], "spread": [2.6, 2.0, 1.8, 1.5]}}, "reactions": [{"equation": "C₄H₉S* + H₂O → BuSH + OH*", "vibrations": "calculated", "over_its_transition_state_from_the_bound_molecule": {"log10_prefactor_per_second_at_250_C": 14.2, "arrhenius_activation_energy_eV_at_250_C": {"r²SCAN+rVV10": 1.87, "rev-vdW-DF2": 1.82, "optB88-vdW": 1.75}, "log10_rate_constant_per_second": {"r²SCAN+rVV10": [-8.1, -3.8, -0.9, 1.2], "rev-vdW-DF2": [-7.5, -3.4, -0.5, 1.5], "optB88-vdW": [-6.7, -2.7, 0.0, 2.0], "spread": [1.4, 1.1, 0.9, 0.8]}}, "log10_reverse_rate_constant_per_second": {"r²SCAN+rVV10": [10.4, 11.1, 11.5, 11.8], "rev-vdW-DF2": ["at once", "at once", "at once", "at once"], "optB88-vdW": [12.5, 12.7, 12.9, 13.0]}, "desorption_of_its_by_product": {"log10_prefactor_per_second_at_250_C": 18.8, "arrhenius_activation_energy_eV_at_250_C": {"r²SCAN+rVV10": 0.84, "optB88-vdW": 0.66}, "log10_rate_constant_per_second": {"r²SCAN+rVV10": [8.7, 10.7, 12.0, 12.9], "rev-vdW-DF2": ["at once", "at once", "at once", "at once"], "optB88-vdW": [10.9, 12.4, "at once", "at once"]}}, "log10_chance_that_a_colliding_molecule_reacts_before_it_leaves": {"r²SCAN+rVV10": [-16.6, -13.2, -11.3, -10.0], "rev-vdW-DF2": [-17.2, -14.5, -12.7, -11.4], "optB88-vdW": [-17.4, -13.9, -11.9, -10.6], "spread": [0.8, 1.3, 1.4, 1.4]}, "log10_rate_per_site_per_second": {"r²SCAN+rVV10": [-11.9, -8.5, -6.6, -5.4], "rev-vdW-DF2": [-12.4, -9.8, -8.1, -6.8], "optB88-vdW": [-12.6, -9.2, -7.2, -5.9], "spread": [0.7, 1.3, 1.5, 1.4]}}]}, "notes_on_the_results": {"doubts": ["This is one patch of 1.6 nm², whose sites differ from each other and from other patches', and it has many forms of much the same energy. Its thickness and oxygen content were set, and not calculated. In r²SCAN+rVV10 some of its Ru have weak moments, which weren't checked against a measurement.", "The layer is crowded, in that its weakest molecule gains 0.7 eV less than a lone one in r²SCAN+rVV10. Any one molecule's loss can relieve that, so a fast loss may only thin the layer.", "The program warned of the electronic state or energy of the bound molecule (changed order)."]}, "run_times": ["a run of the DFT code that needed more memory, 16 runs (192 to 207 atoms): 1,549 to 12,283 s each on 16 vCPUs (AMD EPYC, Intel Xeon).", "r²SCAN+rVV10 relaxation, with the learned potential PET-MAD choosing the steps, 5 runs (192 to 207 atoms): 945 to 3,904 s each on 32 vCPUs (AMD EPYC, Intel Xeon).", "r²SCAN+rVV10 single point, with a search for lower electronic states, 8 runs (192 to 207 atoms): 3,747 to 12,438 s each on 16 vCPUs (AMD EPYC, Intel Xeon).", "r²SCAN+rVV10 relaxation of a molecule in the DFT code, with the learned potential PET-MAD choosing the steps, 2 runs (3 to 15 atoms): 14 to 68 s each on 8 vCPUs (AMD EPYC, Intel Xeon).", "r²SCAN+rVV10 single point of a molecule in the DFT code, with a search for lower electronic states, 2 runs (3 to 15 atoms): 15 to 93 s each on 8 vCPUs (AMD EPYC, Intel Xeon).", "search for the step's paths with the learned potential PET-MAD and D3(BJ) (207 atoms): 6,200 s on 32 vCPUs (Intel Xeon).", "r²SCAN+rVV10 search for saddles and their ends in the DFT code, with the learned potential PET-MAD choosing the steps (207 atoms): 6,557 s on 32 vCPUs (Intel Xeon).", "anneals by molecular dynamics, and relaxations with a learned potential, and not DFT (192 atoms): 36 s on one shared H100.", "rev-vdW-DF2 single point of a molecule in the DFT code, with a search for lower electronic states, 2 runs (3 to 15 atoms): 9 to 31 s each on 8 vCPUs (AMD EPYC).", "optB88-vdW single point of a molecule in the DFT code, with a search for lower electronic states, 2 runs (3 to 15 atoms): 16 to 30 s each on 8 vCPUs (AMD EPYC).", "RPBE single point of a molecule in the DFT code, with a search for lower electronic states, 2 runs (3 to 15 atoms): 6 to 18 s each on 8 vCPUs (AMD EPYC).", "rev-vdW-DF2 single point, with a search for lower electronic states (204 atoms): 2,837 s on 16 vCPUs (AMD EPYC).", "optB88-vdW single point, with a search for lower electronic states (204 atoms): 6,024 s on 16 vCPUs (Intel Xeon).", "RPBE single point, with a search for lower electronic states (204 atoms): 1,819 s on 16 vCPUs (AMD EPYC).", "rev-vdW-DF2 single points on 4 structures in the DFT code, with a search for lower electronic states (207 atoms): 7,951 s on 16 vCPUs (AMD EPYC).", "optB88-vdW single points on 4 structures in the DFT code, with a search for lower electronic states (207 atoms): 7,556 s on 16 vCPUs (AMD EPYC).", "RPBE single points on 4 structures in the DFT code, with a search for lower electronic states (207 atoms): 7,184 s on 16 vCPUs (AMD EPYC).", "r²SCAN+rVV10 force constants by finite differences in the DFT code, 10 runs (192 to 207 atoms): 1,117 to 11,172 s each on 32 vCPUs (AMD EPYC, Intel Xeon).", "r²SCAN+rVV10 force constants by finite differences in the DFT code, 2 runs (3 to 15 atoms): 57 to 1,382 s each on 8 vCPUs (AMD EPYC, Intel Xeon)."]}